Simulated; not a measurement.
{"formula": "SrSeO3", "space_group": "P1", "property": "refractive index and optical absorption", "method": {"name": "r²SCAN by independent particles, moved to HSE06's gap, without excitons, local fields, phonons or spin–orbit coupling", "program": "dft", "known_error": "In our tests on 54 crystals with direct gaps over 1.2 eV, it missed the refractive index measured below the gap by 3% on average, while Abbe numbers were about a quarter too high, and absorption near the edge was often only half the measured."}, "notes": ["Coordinates of k are in the reciprocal axes of the conventional cell.", "The remaining notes are on the crystal's structure and ground state.", "The gap in r²SCAN is typically 20 to 30% too narrow, by our tests."], "values": {"refractive_index_at_long_wavelengths": 1.64, "electronic_permittivity": 2.7, "refractive_index_at_589_nm": 1.66, "refractive_index_at_589_nm_by_polarisation": {"at 48° from c": 1.64, "at 26° from b": 1.66, "at 4° from a": 1.7}, "birefringence_at_long_wavelengths": 0.056, "birefringence_at_589_nm": 0.06, "abbe_number": 43, "onset_of_direct_absorption_at_1_per_μm_eV": 5.88, "onset_above_band_gap_eV": 0.08, "onset_of_direct_absorption_at_10_per_μm_eV": 6.3, "direct_absorption_at_589_nm_per_μm": 0, "efficiency_of_an_ideal_solar_cell_0.5_μm_thick_by_direct_absorption_percent": 0.0}, "structure": {"cell": {"a": 5.666, "b": 9.453, "c": 12.168, "alpha": 111.78, "beta": 90.5, "gamma": 89.98}, "sites": [["Sr", "1a", 0, 0, 0], ["Sr", "1a", 0.0171, 0.6605, 0.1503], ["Sr", "1a", 0.0355, 0.9779, 0.4983], ["Sr", "1a", 0.4668, 0.9896, 0.7603], ["Sr", "1a", 0.4926, 0.3104, 0.0854], ["Sr", "1a", 0.5264, 0.0254, 0.2701], ["Se", "1a", 0.0111, 0.7523, 0.6544], ["Se", "1a", 0.0334, 0.3017, 0.268], ["Se", "1a", 0.4642, 0.2394, 0.5548], ["Se", "1a", 0.5195, 0.7834, 0.9842], ["Se", "1a", 0.5309, 0.7005, 0.3278], ["Se", "1a", 0.9825, 0.2705, 0.8669], ["O", "1a", 0.0755, 0.4345, 0.2086], ["O", "1a", 0.1028, 0.8334, 0.7978], ["O", "1a", 0.2128, 0.1918, 0.9179], ["O", "1a", 0.2413, 0.172, 0.1886], ["O", "1a", 0.2414, 0.7939, 0.5839], ["O", "1a", 0.2667, 0.1742, 0.4404], ["O", "1a", 0.2817, 0.8294, 0.0745], ["O", "1a", 0.3022, 0.8166, 0.3244], ["O", "1a", 0.3763, 0.1362, 0.6359], ["O", "1a", 0.5442, 0.5837, 0.1825], ["O", "1a", 0.5401, 0.9404, 0.948], ["O", "1a", 0.7098, 0.1492, 0.4838], ["O", "1a", 0.7496, 0.8289, 0.0835], ["O", "1a", 0.7565, 0.1852, 0.9123], ["O", "1a", 0.7666, 0.8153, 0.3323], ["O", "1a", 0.785, 0.2046, 0.1957], ["O", "1a", 0.8158, 0.8837, 0.6425], ["O", "1a", 0.9756, 0.4505, 0.9619]], "relaxed_in": "r²SCAN", "starting_structure": "a calculated one from the Alexandria database"}, "ground_state": {"method": "r²SCAN", "program": "dft", "energy_above_hull_meV_per_atom": 35, "magnetic_order": "none"}, "notes_on_the_results": {"notes": ["Every transition is moved up by 0.99 eV, which makes the least direct gap 5.81 eV, as in HSE06. The band gap in HSE06 is 5.79 eV, and without phonons nothing is absorbed between the two.", "The transition across r²SCAN's least direct gap, at the zone-boundary point k = (0.5, 0.5, −0.5), is forbidden or nearly so: its Kane energy 2|p|²/m is under 0.01 eV. The first transition at that point whose mean Kane energy is 1 eV or more lies 1.24 eV higher.", "Some polarisation reaches 1 per μm at 5.86 eV, and at 5.98 eV all of them do, a spread of 0.12 eV. The first polarisation lies at 46° from b and the last at 42° from b, 36° apart.", "Up to 13 eV, the mean ε₂, smoothed by 0.1 eV, has peaks of 2.7 at 7.2 eV and 3.6 at 11.4 eV.", "The onsets share the error of HSE06's gap. In our tests on crystals other than halides to which it gave 4 to 6 eV, HSE06 missed 14 measured band gaps by 0.4 eV on average, nearly always too narrow, and 28 edges of absorption by as much, either way.", "The remaining notes are on the crystal's structure and ground state.", "The crystal lies 35 meV per atom above another structure of this formula, a measured one (COD 2213989) in space group P2_1/m."]}, "run_times": {"this_property": ["HSE06 single point with band energies (30 atoms, 12 k-points, bands at 6 k-points): 1.8 min on 32 vCPUs (Intel Xeon).", "r²SCAN single point with independent-particle optics (30 atoms, 30 k-points, 278 bands, k·p interpolation between the k-points): 2.4 min on 16 vCPUs (Intel Xeon).", "r²SCAN single point with independent-particle optics (30 atoms, 30 k-points, 1 k-point for the optics, 98 empty bands): 65 s on 16 vCPUs (Intel Xeon).", "Together these used 1.9 vCPU-hours."]}}